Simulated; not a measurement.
{"material": "amorphous In₃₈Zn₃₇Al₂₅ oxide", "family": "amorphous oxide semiconductors", "design": {"base": "In", "second": "Al", "second_percent": 25, "third": "Zn", "third_percent": 37, "fourth": null, "fourth_percent": 0}, "nominal_atomic_percent": {"Al": 10.8, "In": 16.41, "O": 56.8, "Zn": 15.98}, "method": "The learned potential PET-MAD-S 1.6 cooled 6 melts of about 102 atoms (starting temperature 3200 to 3800 K) at 71 to 85 K/ps, with its pressure corrected to DFT's, to 45% of their starting temperature, and then to 300 K in a few ps. r²SCAN+rVV10 then relaxed each glass's atoms and volume at 0 K. Springs kept the hot anions from pairing. So fast a quench leaves more disorder than a real glass has, and the composition may really crystallise or unmix. VASP then calculated the cells in r²SCAN+rVV10 at one k-point, without spin. A cell counts as relaxed if no force is over 0.15 eV/Å. A learned potential proposes how the ions follow a strain or a field, and directions in which it slides are pinned. That can leave one cell's modulus a fifth too high. The moduli are Voigt's averages, an upper bound. Neighbours are counted within 1.32 times the cation's usual distance to its three nearest anions, and their means are over the cations. The mean bond length averages each kind of bond's median. The formation energy is from the elements' crystals and molecules, whose runs had their own cutoff and k-meshes, with no correction. The electrons' responses are plain r²SCAN's. ε∞ is from our DFT code, by perturbation theory on a 3×3×3 mesh, with the cells as VASP had relaxed them. The ions' part of κ is VASP's, with Born charges from a finite field at one k-point. The spectrum is VASP's, of independent electrons on a 3×3×3 mesh, with the empty bands raised by HSE06's shift. Tauc's line is fitted where α is 30,000 to 200,000 per cm, and no gap is given where it ends well below the cells' lowest transitions. The index is at 633 nm, from our DFT code's ε∞, with that spectrum's dispersion.", "check_against_measurements": {"summary": "Against measurements on dense films and bulk glasses of oxides and oxynitrides, this method's mean error, and its root-mean-square error in a change, were: density 1% low and 5% (45 cases); Young's modulus 18% low and 21% (29 cases); index 1% high and 3% (34 cases); dielectric constant κ 3% low and 37% (76 cases); Tauc gap 13% low and 23% (31 cases, and 1 with no value). Over amorphous materials of all sorts, they were 1% high and 2% for 50 bond lengths, and 1% high and 13% for 53 coordination numbers. No formation energy or thermal conductivity was compared. Those cases had ε∞ from VASP's finite field at one k-point, so the index and κ with our DFT code's ε∞ haven't been compared with measurements.", "properties": {"density": {"bar": "met", "least_change_taken_as_resolved": "12%"}, "Young's modulus": {"bar": "missed, with an error in a change of 21% (23% among films), against a bar of 11% and 64% for predicting no change", "least_change_taken_as_resolved": "26%"}, "refractive index": {"bar": "missed, with an error in a change of 4.1% among films, against a bar of 3.5% and 19% for predicting no change", "least_change_taken_as_resolved": "7%"}, "dielectric constant κ": {"bar": "missed, with an error in a change of 37% (45% among films), against a bar of 15% and 90% for predicting no change", "least_change_taken_as_resolved": "57%"}, "mean bond length": {"bar": "missed, with an error in a change of 2.7% among films, against a bar of 2% and 22% for predicting no change", "least_change_taken_as_resolved": "4%"}, "mean coordination number": {"bar": "missed, with an error in a change of 13% (15% among films), against a bar of 10% and 69% for predicting no change", "least_change_taken_as_resolved": "17%"}}}, "density_g_per_cm3": {"mean": 5.438, "standard_error": 0.081, "cells": 6}, "youngs_modulus_gpa": {"mean": 107.383, "standard_error": 3.103, "cells": 5}, "refractive_index": {"mean": 2.01, "standard_error": 0.014, "cells": 4}, "static_dielectric_constant": {"mean": 12.356, "standard_error": 0.254, "cells": 4}, "mean_coordination": {"mean": 4.707, "standard_error": 0.077, "cells": 6}, "mean_bond_length_angstrom": {"mean": 2.012, "standard_error": 0.008, "cells": 6}, "formation_energy_ev_per_atom": {"mean": -2.079, "standard_error": 0.007, "cells": 6}, "reuss_lower_bound_on_youngs_modulus_gpa": 100.791, "neighbours": {"Al": {"O": {"number": 4.288, "median_distance_angstrom": 1.783}}, "In": {"O": {"number": 5.47, "median_distance_angstrom": 2.148}}, "O": {"Al": {"number": 0.818, "median_distance_angstrom": 1.783}, "In": {"number": 1.581, "median_distance_angstrom": 2.148}, "Zn": {"number": 1.179, "median_distance_angstrom": 1.988}}, "Zn": {"O": {"number": 4.206, "median_distance_angstrom": 1.988}}}, "notes_on_the_results": {"remarks": ["Cell 5 gave no elastic constants. They came out unstable, which this method's noise can cause.", "HSE06's highest filled and lowest empty levels at Γ, which may be a defect's, lie 2.92, 2.47, 2.55, 2.59 eV apart in the cells. It puts the six levels on each side of the gap 1.19 eV further apart, on average, than r²SCAN does.", "No Tauc gap is given, since the fitted line ends below the cells' lowest transitions.", "The cells' own indices are 1.981, 2.040, 1.992, 2.027, and those cells' mean density is 5.528 g/cm³."]}, "run_times": ["r²SCAN response to a field in our DFT code, 4 runs (102 to 104 atoms): 30 to 31 s each on one H100."]}